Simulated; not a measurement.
{"pair": "F–I", "atomic_numbers": [9, 53], "series": ["Short-range repulsion between F and another atom", "Short-range repulsion between I and another atom"], "about": "The energy of two neutral atoms as they're pushed together, over that of the separate atoms in the same method. It sets how an ion scatters and slows in plasma etching, sputtering and implantation. Each value is that of the lowest electronic state found with the nuclei at rest. A real collision can be too fast to stay in that state, and can eject electrons, and in a solid the neighbours change the last few eV.", "method": "All-electron calculations in PySCF, spin-unrestricted, with scalar relativity (spin-free X2C), Gaussian nuclei, density fitting and no spin–orbit coupling. The basis is Dyall's uncontracted all-electron triple-zeta one, to which we added even-tempered diffuse functions, and d and f functions in its gaps. It has no counterpoise correction. Of the functionals, r²SCAN is the main one, and only ωB97M-V has a term for dispersion.", "search": "At each distance r²SCAN searched the spins and the numbers of filled σ, π, δ and φ orbitals, in the like double-zeta basis, with real orbitals and the symmetry C2v. It moved one electron at a time, tried the neighbouring distances' configurations and orbitals, and tried opposite spins on the two atoms. The other methods ranked up to twelve of its configurations within 2 eV of its lowest, in that basis. Its own lowest few and each of theirs were then run in the triple-zeta basis, where each method gives its lowest. They all start from r²SCAN's orbitals, so they can miss a state that it puts higher or lacks, as where Hartree–Fock would part the two spins further, or slide into another of the same symmetry. No solution's stability was tested, so one may be a saddle point, and too high. For each free atom, up to eight within 2 eV were run in every method. A d-block atom was also run from every high-spin filling of its s and d orbitals, and of their hybrids. Under about 100 eV, Hartree–Fock then made a like search of its own for the pair, and gives the lower of its two results. MP2 and CCSD(T) weren't run on that search's states.", "correlated_methods": "CCSD(T) is unrestricted MP2 in the triple-zeta basis, plus the difference between CCSD(T) and MP2 in the double-zeta one, without its highest empty orbitals. For the pair it's the lowest over the configurations that are lowest in r²SCAN, ωB97M-V or MP2. A run with an amplitude over 0.6 has broken down, and isn't counted, for the pair or for an atom. CCSD(T) also needs the same Hartree–Fock determinant in both bases. So under 100 eV it isn't given where a jump in the difference between their MP2 correlation energies suggests otherwise, as at about 0.2% of points. MP2 and CCSD(T) correlate the outer 32 of the 62 electrons, and are given only at distances where a gap still lies between those and the rest. In MP2 tests of four heavy pairs that freeze shallow shells, that raised the repulsion by up to 4% at 20 to 110 eV, and by up to 16% at a few eV.", "formulas": "ZBL, Kr–C and Molière aren't calculations of this pair. They're the general screened Coulomb formulas that simulators of sputtering and implantation use, with the last two on Firsov's screening length, as in SDTrimSP's manual (Mutzke et al., report IPP 2019-02).", "numerical_checks": "A sample of 89 pairs was searched again, about twice as widely. Atoms with open d shells are the hardest to search, and there is one such atom in 39 of those pairs, and two in 14. Of the sample's 1845 distances, the second search was over 0.05 eV lower at 5 (at worst by 0.08 eV, for Mg–La at 2.2 Å, or 4% of its energy of 2.11 eV), and the first at 4 (at worst by 0.12 eV, for Br–Zr at 2 Å, or 7.1% of its energy of -1.67 eV). At 24 test geometries of 12 pairs, a much finer grid, exact integrals on the same density, and dropping fewer nearly dependent functions each moved r²SCAN's repulsion by at most 0.004 eV, and at most 0.7%.", "lab_check": "This sort of pair hasn't been checked against measurements, which we have only for pairs of noble gases. Pairs of noble gases missed our check against 26 curves of 14 pairs, which were fitted to the scattering of fast beams between 1954 and 1974, and mostly come from one review (Leonas, Sov. Phys. Usp. 15, 266 (1973)). At the middles of those curves, from 0.4 to 78 eV, r²SCAN's closest approach is off by a mean 5.4% (the mark was 5%, the signed mean is +3.7% and the worst 13%), CCSD(T)'s by 5.4% and the ZBL formula's by 9.7%. In its changes between pairs, of a mean 0.61 Å, r²SCAN is off by 21% (the mark was a third), with the right sign in 219 of the 222 over 0.1 Å.", "free_atoms_in_r²SCAN": {"F": {"spin": 1, "highest_filled_level_eV": -10.77}, "I": {"spin": 1, "highest_filled_level_eV": -7.0}}, "energies_eV": [{"distance_Å": 0.2, "r²SCAN": 8661.6, "LDA": 8646.1, "PBE0": 8659.1, "ωB97M-V": 8662.7, "Hartree–Fock": 8673.0, "MP2": 8667.4, "CCSD(T)": 8668.3, "ZBL": 8710.8, "Kr–C": 8482.6, "Molière": 8237.0}, {"distance_Å": 0.25, "r²SCAN": 5334.4, "LDA": 5321.3, "PBE0": 5332.7, "ωB97M-V": 5335.4, "Hartree–Fock": 5344.1, "MP2": 5338.2, "CCSD(T)": 5339.2, "ZBL": 5392.7, "Kr–C": 5285.8, "Molière": 5243.2}, {"distance_Å": 0.3, "r²SCAN": 3524.3, "LDA": 3512.3, "PBE0": 3522.6, "ωB97M-V": 3525.0, "Hartree–Fock": 3532.8, "MP2": 3526.6, "CCSD(T)": 3527.5, "ZBL": 3532.1, "Kr–C": 3485.4, "Molière": 3564.2}, {"distance_Å": 0.35, "r²SCAN": 2455.9, "LDA": 2445.1, "PBE0": 2454.6, "ωB97M-V": 2457.0, "Hartree–Fock": 2464.7, "MP2": 2458.6, "CCSD(T)": 2459.5, "ZBL": 2412.1, "Kr–C": 2392.1, "Molière": 2536.4}, {"distance_Å": 0.4, "r²SCAN": 1759.1, "LDA": 1749.6, "PBE0": 1758.1, "ωB97M-V": 1760.3, "Hartree–Fock": 1767.6, "MP2": 1761.9, "CCSD(T)": 1762.7, "ZBL": 1701.9, "Kr–C": 1692.4, "Molière": 1864.8}, {"distance_Å": 0.45, "r²SCAN": 1273.7, "LDA": 1265.4, "PBE0": 1272.8, "ωB97M-V": 1274.8, "Hartree–Fock": 1281.2, "MP2": 1276.0, "CCSD(T)": 1276.7, "ZBL": 1232.9, "Kr–C": 1226.8, "Molière": 1404.0}, {"distance_Å": 0.5, "r²SCAN": 935.1, "LDA": 927.8, "PBE0": 934.3, "ωB97M-V": 936.0, "Hartree–Fock": 941.9, "MP2": 937.0, "CCSD(T)": 937.7, "ZBL": 912.7, "Kr–C": 907.3, "Molière": 1075.9}, {"distance_Å": 0.6, "r²SCAN": 532.3, "LDA": 526.6, "PBE0": 531.7, "ωB97M-V": 533.0, "Hartree–Fock": 537.8, "MP2": 533.7, "CCSD(T)": 534.2, "ZBL": 526.4, "Kr–C": 520.9, "Molière": 655.9}, {"distance_Å": 0.7, "r²SCAN": 324.0, "LDA": 319.2, "PBE0": 323.4, "ωB97M-V": 324.6, "Hartree–Fock": 328.8, "MP2": 325.0, "CCSD(T)": 325.5, "ZBL": 319.8, "Kr–C": 314.7, "Molière": 413.7}, {"distance_Å": 0.8, "r²SCAN": 203.4, "LDA": 199.1, "PBE0": 203.0, "ωB97M-V": 204.0, "Hartree–Fock": 208.3, "MP2": 203.8, "CCSD(T)": 204.6, "ZBL": 201.9, "Kr–C": 197.6, "Molière": 267.0}, {"distance_Å": 0.9, "r²SCAN": 125.5, "LDA": 122.0, "PBE0": 125.2, "ωB97M-V": 126.0, "Hartree–Fock": 129.5, "MP2": 125.5, "CCSD(T)": 126.2, "ZBL": 131.4, "Kr–C": 127.8, "Molière": 175.2}, {"distance_Å": 1.0, "r²SCAN": 74.91, "LDA": 72.19, "PBE0": 74.68, "ωB97M-V": 75.24, "Hartree–Fock": 77.79, "MP2": 74.78, "CCSD(T)": 75.26, "ZBL": 87.53, "Kr–C": 84.6, "Molière": 116.5}, {"distance_Å": 1.1, "r²SCAN": 43.37, "LDA": 41.17, "PBE0": 43.22, "ωB97M-V": 43.61, "Hartree–Fock": 45.59, "MP2": 43.15, "CCSD(T)": 43.52, "ZBL": 59.52, "Kr–C": 57.0, "Molière": 78.22}, {"distance_Å": 1.2, "r²SCAN": 24.12, "LDA": 22.25, "PBE0": 24.02, "ωB97M-V": 24.28, "Hartree–Fock": 26.0, "MP2": 23.87, "CCSD(T)": 24.17, "ZBL": 41.19, "Kr–C": 38.94, "Molière": 52.97}, {"distance_Å": 1.3, "r²SCAN": 12.48, "LDA": 10.83, "PBE0": 12.42, "ωB97M-V": 12.59, "Hartree–Fock": 14.22, "MP2": 12.22, "CCSD(T)": 12.49, "ZBL": 28.96, "Kr–C": 26.89, "Molière": 36.12}, {"distance_Å": 1.4, "r²SCAN": 5.512, "LDA": 3.996, "PBE0": 5.475, "ωB97M-V": 5.578, "Hartree–Fock": 7.22, "MP2": 5.244, "CCSD(T)": 5.503, "ZBL": 20.66, "Kr–C": 18.74, "Molière": 24.78}, {"distance_Å": 1.5, "r²SCAN": 1.4, "LDA": -0.027, "PBE0": 1.385, "ωB97M-V": 1.437, "Hartree–Fock": 3.143, "MP2": 1.137, "CCSD(T)": 1.389, "ZBL": 14.94, "Kr–C": 13.15, "Molière": 17.09}, {"distance_Å": 1.6, "r²SCAN": -0.957, "LDA": -2.323, "PBE0": -0.949, "ωB97M-V": -0.936, "Hartree–Fock": 0.862, "MP2": -1.208, "CCSD(T)": -0.958, "ZBL": 10.93, "Kr–C": 9.282, "Molière": 11.83}, {"distance_Å": 1.8, "r²SCAN": -2.827, "LDA": -4.12, "PBE0": -2.772, "ωB97M-V": -2.808, "Hartree–Fock": -0.798, "MP2": -3.043, "CCSD(T)": -2.8, "ZBL": 6.054, "Kr–C": 4.69, "Molière": 5.742}], "closest_approach": {"about": "The turning point of a head-on collision with that energy in the centre-of-mass frame, by interpolating each method's energies.", "values": [{"energy_eV": 1, "distance_Å": {"r²SCAN": 1.513, "LDA": 1.469, "PBE0": 1.513, "ωB97M-V": 1.515, "Hartree–Fock": 1.591, "MP2": 1.505, "CCSD(T)": 1.513, "ZBL": 2.497, "Kr–C": 2.267, "Molière": 2.297}, "formulas'_errors_in_%_of_r²SCAN's_distance": {"ZBL": 65.0, "Kr–C": 49.8, "Molière": 51.8}, "of_the_methods_but_Hartree–Fock": {"spread_in_%_of_r²SCAN's_distance": 3.0, "against_ZBL": "all stop the atoms closer together"}}, {"energy_eV": 3, "distance_Å": {"r²SCAN": 1.454, "LDA": 1.42, "PBE0": 1.454, "ωB97M-V": 1.456, "Hartree–Fock": 1.505, "MP2": 1.448, "CCSD(T)": 1.454, "ZBL": 2.056, "Kr–C": 1.933, "Molière": 1.983}, "formulas'_errors_in_%_of_r²SCAN's_distance": {"ZBL": 41.4, "Kr–C": 32.9, "Molière": 36.3}, "of_the_methods_but_Hartree–Fock": {"spread_in_%_of_r²SCAN's_distance": 2.4, "against_ZBL": "all stop the atoms closer together"}}, {"energy_eV": 10, "distance_Å": {"r²SCAN": 1.33, "LDA": 1.31, "PBE0": 1.329, "ωB97M-V": 1.331, "Hartree–Fock": 1.354, "MP2": 1.327, "CCSD(T)": 1.33, "ZBL": 1.629, "Kr–C": 1.578, "Molière": 1.646}, "formulas'_errors_in_%_of_r²SCAN's_distance": {"ZBL": 22.5, "Kr–C": 18.7, "Molière": 23.8}, "of_the_methods_but_Hartree–Fock": {"spread_in_%_of_r²SCAN's_distance": 1.6, "against_ZBL": "all stop the atoms closer together"}}, {"energy_eV": 30, "distance_Å": {"r²SCAN": 1.164, "LDA": 1.153, "PBE0": 1.163, "ωB97M-V": 1.165, "Hartree–Fock": 1.175, "MP2": 1.162, "CCSD(T)": 1.164, "ZBL": 1.29, "Kr–C": 1.27, "Molière": 1.349}, "formulas'_errors_in_%_of_r²SCAN's_distance": {"ZBL": 10.8, "Kr–C": 9.1, "Molière": 15.9}, "of_the_methods_but_Hartree–Fock": {"spread_in_%_of_r²SCAN's_distance": 1.0, "against_ZBL": "all stop the atoms closer together"}}, {"energy_eV": 100, "distance_Å": {"r²SCAN": 0.945, "LDA": 0.939, "PBE0": 0.944, "ωB97M-V": 0.946, "Hartree–Fock": 0.951, "MP2": 0.945, "CCSD(T)": 0.946, "ZBL": 0.967, "Kr–C": 0.959, "Molière": 1.038}, "formulas'_errors_in_%_of_r²SCAN's_distance": {"ZBL": 2.3, "Kr–C": 1.5, "Molière": 9.9}, "of_the_methods_but_Hartree–Fock": {"spread_in_%_of_r²SCAN's_distance": 0.7, "against_ZBL": "all stop the atoms closer together"}}, {"energy_eV": 300, "distance_Å": {"r²SCAN": 0.716, "LDA": 0.713, "PBE0": 0.716, "ωB97M-V": 0.717, "Hartree–Fock": 0.72, "MP2": 0.717, "CCSD(T)": 0.717, "ZBL": 0.713, "Kr–C": 0.71, "Molière": 0.773}, "formulas'_errors_in_%_of_r²SCAN's_distance": {"ZBL": -0.4, "Kr–C": -0.9, "Molière": 7.9}, "of_the_methods_but_Hartree–Fock": {"spread_in_%_of_r²SCAN's_distance": 0.6, "against_ZBL": "they disagree on the sign"}}, {"energy_eV": 1000, "distance_Å": {"r²SCAN": 0.4889, "LDA": 0.4877, "PBE0": 0.4888, "ωB97M-V": 0.4891, "Hartree–Fock": 0.49, "MP2": 0.4892, "CCSD(T)": 0.4893, "ZBL": 0.4845, "Kr–C": 0.4835, "Molière": 0.514}, "formulas'_errors_in_%_of_r²SCAN's_distance": {"ZBL": -0.9, "Kr–C": -1.1, "Molière": 5.2}, "of_the_methods_but_Hartree–Fock": {"spread_in_%_of_r²SCAN's_distance": 0.3, "against_ZBL": "all stop the atoms farther apart"}}, {"energy_eV": 3000, "distance_Å": {"r²SCAN": 0.3216, "LDA": 0.3211, "PBE0": 0.3216, "ωB97M-V": 0.3217, "Hartree–Fock": 0.322, "MP2": 0.3217, "CCSD(T)": 0.3218, "ZBL": 0.3208, "Kr–C": 0.3194, "Molière": 0.3246}, "formulas'_errors_in_%_of_r²SCAN's_distance": {"ZBL": -0.3, "Kr–C": -0.7, "Molière": 0.9}, "of_the_methods_but_Hartree–Fock": {"spread_in_%_of_r²SCAN's_distance": 0.2, "against_ZBL": "all stop the atoms farther apart"}}]}, "momentum_transfer_cross_section": {"about": "The classical scattering integral of 1 − cos θ over the impact area, at that energy in the centre-of-mass frame, by our own quadrature. A calculated curve counts only where it's positive, so the pair's attraction is left out. The nuclear stopping is the energy that the moving atom loses to one at rest, integrated over the impact area, and so is that area times half its loss in a head-on collision. It's for the elements' mean masses, and leaves out electronic stopping.", "values": [{"energy_eV": 100, "area_Å²": {"r²SCAN": 3.24, "LDA": 3.2, "PBE0": 3.24, "ωB97M-V": 3.25, "Hartree–Fock": 3.28, "MP2": 3.24, "CCSD(T)": 3.25, "ZBL": 3.52, "Kr–C": 3.46, "Molière": 4.0}, "formulas'_errors_in_%_of_r²SCAN's_area": {"ZBL": 8.4, "Kr–C": 6.6, "Molière": 23.4}, "nuclear_stopping": {"F on I": {"energy_in_the_laboratory_eV": 115, "eV_Å²": {"r²SCAN": 84.4, "ZBL": 91.6}}, "I on F": {"energy_in_the_laboratory_eV": 768, "eV_Å²": {"r²SCAN": 564.0, "ZBL": 612.0}}}}, {"energy_eV": 300, "area_Å²": {"r²SCAN": 2.0, "LDA": 1.98, "PBE0": 2.0, "ωB97M-V": 2.01, "Hartree–Fock": 2.03, "MP2": 2.01, "CCSD(T)": 2.01, "ZBL": 1.98, "Kr–C": 1.96, "Molière": 2.33}, "formulas'_errors_in_%_of_r²SCAN's_area": {"ZBL": -1.0, "Kr–C": -2.1, "Molière": 16.1}, "nuclear_stopping": {"F on I": {"energy_in_the_laboratory_eV": 345, "eV_Å²": {"r²SCAN": 157.0, "ZBL": 155.0}}, "I on F": {"energy_in_the_laboratory_eV": 2304, "eV_Å²": {"r²SCAN": 1050.0, "ZBL": 1040.0}}}}, {"energy_eV": 1000, "area_Å²": {"r²SCAN": 0.979, "LDA": 0.973, "PBE0": 0.978, "ωB97M-V": 0.98, "Hartree–Fock": 0.985, "MP2": 0.981, "CCSD(T)": 0.981, "ZBL": 0.959, "Kr–C": 0.954, "Molière": 1.11}, "formulas'_errors_in_%_of_r²SCAN's_area": {"ZBL": -2.0, "Kr–C": -2.5, "Molière": 13.5}, "nuclear_stopping": {"F on I": {"energy_in_the_laboratory_eV": 1150, "eV_Å²": {"r²SCAN": 255.0, "ZBL": 250.0}}, "I on F": {"energy_in_the_laboratory_eV": 7680, "eV_Å²": {"r²SCAN": 1700.0, "ZBL": 1670.0}}}}, {"energy_eV": 3000, "area_Å²": {"r²SCAN": 0.455, "LDA": 0.453, "PBE0": 0.455, "ωB97M-V": 0.455, "Hartree–Fock": 0.456, "MP2": 0.455, "CCSD(T)": 0.455, "ZBL": 0.445, "Kr–C": 0.442, "Molière": 0.48}, "formulas'_errors_in_%_of_r²SCAN's_area": {"ZBL": -2.2, "Kr–C": -2.7, "Molière": 5.5}, "nuclear_stopping": {"F on I": {"energy_in_the_laboratory_eV": 3449, "eV_Å²": {"r²SCAN": 355.0, "ZBL": 347.0}}, "I on F": {"energy_in_the_laboratory_eV": 23039, "eV_Å²": {"r²SCAN": 2370.0, "ZBL": 2320.0}}}}]}, "electronic_states": {"about": "In r²SCAN. The screening is the energy as a share of the bare nuclei's repulsion. The spin is the excess of electrons with one spin over those with the other, or 2S. Where S² is well over S(S + 1), the determinant mixes several spin states, and its spin needn't be the true ground state's. Other methods' spins are given where their lowest configuration's differs. A dipole is positive if the second atom's end is. The next configuration's energy is over the lowest's, and is given only where one that was run lies within 1 eV. It has to differ in its numbers of σ, π, δ or φ electrons, or of doubly filled orbitals.", "values": [{"distance_Å": 0.2, "screening": 0.252, "electrons": "25 σ, 28 π, 9 δ", "spin": 2, "S²": 2.0, "highest_filled_level_eV": -2.58, "dipole_D": 3.91, "spin_in_other_methods": {"LDA": 0}, "starts_tried": 15}, {"distance_Å": 0.25, "screening": 0.194, "electrons": "25 σ, 28 π, 9 δ", "spin": 2, "S²": 2.0, "highest_filled_level_eV": -2.83, "dipole_D": 3.28, "starts_tried": 16}, {"distance_Å": 0.3, "screening": 0.154, "electrons": "26 σ, 28 π, 8 δ", "spin": 0, "S²": 0.0, "highest_filled_level_eV": -3.44, "dipole_D": 4.42, "next_configuration_eV": 0.09, "starts_tried": 10}, {"distance_Å": 0.35, "screening": 0.125, "electrons": "26 σ, 28 π, 8 δ", "spin": 0, "S²": 0.0, "highest_filled_level_eV": -4.42, "dipole_D": 2.79, "starts_tried": 6}, {"distance_Å": 0.4, "screening": 0.102, "electrons": "26 σ, 28 π, 8 δ", "spin": 0, "S²": 0.0, "highest_filled_level_eV": -4.69, "dipole_D": 2.37, "starts_tried": 5}, {"distance_Å": 0.45, "screening": 0.0834, "electrons": "26 σ, 28 π, 8 δ", "spin": 0, "S²": 0.0, "highest_filled_level_eV": -4.39, "dipole_D": 2.63, "starts_tried": 5}, {"distance_Å": 0.5, "screening": 0.0681, "electrons": "26 σ, 28 π, 8 δ", "spin": 0, "S²": 0.0, "highest_filled_level_eV": -4.13, "dipole_D": 2.76, "starts_tried": 6}, {"distance_Å": 0.6, "screening": 0.0465, "electrons": "26 σ, 28 π, 8 δ", "spin": 0, "S²": 0.0, "highest_filled_level_eV": -3.89, "dipole_D": 1.26, "starts_tried": 6}, {"distance_Å": 0.7, "screening": 0.033, "electrons": "26 σ, 28 π, 8 δ", "spin": 0, "S²": 0.0, "highest_filled_level_eV": -3.41, "dipole_D": -3.71, "next_configuration_eV": 0.9, "starts_tried": 6}, {"distance_Å": 0.8, "screening": 0.0237, "electrons": "26 σ, 28 π, 8 δ", "spin": 0, "S²": 0.0, "highest_filled_level_eV": -4.86, "dipole_D": -4.44, "starts_tried": 5}, {"distance_Å": 0.9, "screening": 0.0164, "electrons": "26 σ, 28 π, 8 δ", "spin": 0, "S²": 0.0, "highest_filled_level_eV": -5.71, "dipole_D": -3.59, "starts_tried": 6}, {"distance_Å": 1.0, "screening": 0.0109, "electrons": "26 σ, 28 π, 8 δ", "spin": 0, "S²": 0.0, "highest_filled_level_eV": -5.42, "dipole_D": -3.12, "starts_tried": 5}, {"distance_Å": 1.1, "screening": 0.00695, "electrons": "26 σ, 28 π, 8 δ", "spin": 0, "S²": 0.0, "highest_filled_level_eV": -5.4, "dipole_D": -2.7, "starts_tried": 5}, {"distance_Å": 1.2, "screening": 0.00421, "electrons": "26 σ, 28 π, 8 δ", "spin": 0, "S²": 0.0, "highest_filled_level_eV": -5.52, "dipole_D": -2.19, "starts_tried": 5}, {"distance_Å": 1.3, "screening": 0.00236, "electrons": "26 σ, 28 π, 8 δ", "spin": 0, "S²": 0.0, "highest_filled_level_eV": -5.71, "dipole_D": -1.62, "starts_tried": 5}, {"distance_Å": 1.4, "screening": 0.00112, "electrons": "26 σ, 28 π, 8 δ", "spin": 0, "S²": 0.0, "highest_filled_level_eV": -5.94, "dipole_D": -1.01, "starts_tried": 5}, {"distance_Å": 1.5, "screening": 0.000306, "electrons": "26 σ, 28 π, 8 δ", "spin": 0, "S²": 0.0, "highest_filled_level_eV": -6.19, "dipole_D": -0.4, "starts_tried": 5}, {"distance_Å": 1.6, "screening": -0.000223, "electrons": "26 σ, 28 π, 8 δ", "spin": 0, "S²": 0.0, "highest_filled_level_eV": -6.44, "dipole_D": 0.18, "starts_tried": 6}, {"distance_Å": 1.8, "screening": -0.000741, "electrons": "26 σ, 28 π, 8 δ", "spin": 0, "S²": 0.0, "highest_filled_level_eV": -6.91, "dipole_D": 1.21, "starts_tried": 7}]}, "convergence_with_the_basis": [{"distance_Å": 0.3, "r²SCAN_eV": {"double_zeta": 3552.2, "triple_zeta": 3524.3, "quadruple_zeta": 3520.9}, "triple_over_quadruple_in_%": 0.1}, {"distance_Å": 0.7, "r²SCAN_eV": {"double_zeta": 330.1, "triple_zeta": 324.0, "quadruple_zeta": 323.2}, "triple_over_quadruple_in_%": 0.3}, {"distance_Å": 1.2, "r²SCAN_eV": {"double_zeta": 24.54, "triple_zeta": 24.12, "quadruple_zeta": 24.06}, "triple_over_quadruple_in_%": 0.2}, {"distance_Å": 1.5, "r²SCAN_eV": {"double_zeta": 1.624, "triple_zeta": 1.4, "quadruple_zeta": 1.364}, "triple_over_quadruple_in_%": 2.6}], "against_VASP": {"about": "How close VASP's PAW files can come. These are other runs than those above: r²SCAN without spin and with Fermi smearing of 0.3 eV, for the pair and its atoms, so that both codes treat spin and occupations alike. The values are free energies. VASP had its PBE-made files, a cubic box of 11 Å and the stated cutoff. Its error is against PySCF with all electrons, and includes those of its frozen cores, its overlapping spheres, its cutoff and its box, and that of PySCF's basis. The box's reached 3.5% in tests with Cs, at 3 eV. VASP's error is given as a percentage only where the all-electron repulsion is over 3 eV. A null is a run that didn't converge or finish, as VASP's may not where its spheres overlap far.", "values": [{"distance_Å": 0.8, "all_electrons_eV": 203.2, "VASP_eV": {"F and I at 400 eV": 125.7, "F_h_GW and I_sv_GW at 900 eV": 215.2}, "error_in_%": {"F and I at 400 eV": -38.2, "F_h_GW and I_sv_GW at 900 eV": 5.9}}, {"distance_Å": 0.9, "all_electrons_eV": 125.3, "VASP_eV": {"F and I at 400 eV": 77.85, "F_h_GW and I_sv_GW at 900 eV": 131.2}, "error_in_%": {"F and I at 400 eV": -37.9, "F_h_GW and I_sv_GW at 900 eV": 4.7}}, {"distance_Å": 1.0, "all_electrons_eV": 74.71, "VASP_eV": {"F and I at 400 eV": 48.25, "F_h_GW and I_sv_GW at 900 eV": 77.86}, "error_in_%": {"F and I at 400 eV": -35.4, "F_h_GW and I_sv_GW at 900 eV": 4.2}}, {"distance_Å": 1.1, "all_electrons_eV": 43.17, "VASP_eV": {"F and I at 400 eV": 29.74, "F_h_GW and I_sv_GW at 900 eV": 44.41}, "error_in_%": {"F and I at 400 eV": -31.1, "F_h_GW and I_sv_GW at 900 eV": 2.9}}, {"distance_Å": 1.2, "all_electrons_eV": 23.92, "VASP_eV": {"F and I at 400 eV": 17.81, "F_h_GW and I_sv_GW at 900 eV": 24.25}, "error_in_%": {"F and I at 400 eV": -25.5, "F_h_GW and I_sv_GW at 900 eV": 1.4}}, {"distance_Å": 1.3, "all_electrons_eV": 12.28, "VASP_eV": {"F and I at 400 eV": 9.872, "F_h_GW and I_sv_GW at 900 eV": 12.34}, "error_in_%": {"F and I at 400 eV": -19.6, "F_h_GW and I_sv_GW at 900 eV": 0.5}}, {"distance_Å": 1.4, "all_electrons_eV": 5.311, "VASP_eV": {"F and I at 400 eV": 4.495, "F_h_GW and I_sv_GW at 900 eV": 5.307}, "error_in_%": {"F and I at 400 eV": -15.4, "F_h_GW and I_sv_GW at 900 eV": -0.1}}, {"distance_Å": 1.5, "all_electrons_eV": 1.198, "VASP_eV": {"F and I at 400 eV": 0.939, "F_h_GW and I_sv_GW at 900 eV": 1.179}}, {"distance_Å": 1.6, "all_electrons_eV": -1.16, "VASP_eV": {"F and I at 400 eV": -1.264, "F_h_GW and I_sv_GW at 900 eV": -1.183}}, {"distance_Å": 1.8, "all_electrons_eV": -3.036, "VASP_eV": {"F and I at 400 eV": -3.076, "F_h_GW and I_sv_GW at 900 eV": -3.053}}, {"distance_Å": 2.0, "all_electrons_eV": -3.172, "VASP_eV": {"F and I at 400 eV": -3.186, "F_h_GW and I_sv_GW at 900 eV": -3.182}}]}, "run_times": ["a free atom's levels in PySCF, in r²SCAN and then Hartree–Fock, to choose its frozen core, 2 runs (1 atoms): 3 to 10 s each on 16 vCPUs (AMD EPYC).", "all-electron runs of a free atom in PySCF: a search of its configurations in r²SCAN, and then LDA, PBE0, ωB97M-V, Hartree–Fock, MP2 and CCSD(T), 2 runs (1 atoms): 6 to 36 s each on 16 vCPUs (AMD EPYC, Intel Xeon).", "all-electron runs of the pair at each distance in PySCF: a search of its configurations in r²SCAN, and then LDA, PBE0, ωB97M-V, Hartree–Fock, MP2 and CCSD(T) (2 atoms): 1,682 s on 32 vCPUs (AMD EPYC).", "a search of the pair's configurations, in all-electron Hartree–Fock in PySCF (2 atoms): 107 s on 16 vCPUs (AMD EPYC).", "all-electron r²SCAN single points without spin in PySCF, of the pair and its atoms (2 atoms): 54 s on 16 vCPUs (AMD EPYC)."]}